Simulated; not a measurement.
{"formula": "C2H12GaN2O11P3", "space_group": "Cc", "property": "spin–orbit splittings at the band edges", "method": {"name": "r²SCAN with spin–orbit coupling", "program": "dft", "known_error": "In our tests on 11 semiconductors with no atom heavier than tellurium, r²SCAN's split-off energies were typically 5% under the measured ones (in Carrier and Wei, arXiv:cond-mat/0403409), while its gaps are usually too narrow, and its spin splittings have had only one test against measurement (Sakano et al., arXiv:1205.3005)."}, "notes": ["The bands, and so the gap, were made self-consistent with spin–orbit coupling, with no atom moved.", "Coordinates of k are in the reciprocal axes of the conventional cell.", "The remaining notes are on the crystal's structure and ground state.", "The gap in r²SCAN+rVV10 is typically 20 to 30% too narrow, by our tests."], "structure": {"cell": {"a": 8.516, "b": 14.814, "c": 9.289, "beta": 107.51}, "sites": [["N", "4a", 0, 0.1635, 0], ["N", "4a", 0.1736, 0.253, 0.7047], ["H", "4a", 0.0263, 0.1991, 0.3648], ["H", "4a", 0.0233, 0.2114, 0.0857], ["H", "4a", 0.0855, 0.1125, 0.0364], ["H", "4a", 0.1208, 0.3154, 0.6739], ["H", "4a", 0.113, 0.2064, 0.6242], ["H", "4a", 0.1459, 0.0238, 0.3104], ["H", "4a", 0.2198, 0.284, 0.9341], ["H", "4a", 0.2553, 0.1692, 0.8942], ["H", "4a", 0.2933, 0.2563, 0.7011], ["H", "4a", 0.3853, 0.3631, 0.4906], ["H", "4a", 0.4193, 0.2383, 0.332], ["H", "4a", 0.4492, 0.348, 0.2668], ["Ga", "4a", 0.1699, 0.4907, 0.5605], ["C", "4a", 0.1732, 0.2271, 0.8589], ["C", "4a", 0.4997, 0.2976, 0.3538], ["P", "4a", 0.0737, 0.3663, 0.275], ["P", "4a", 0.4128, 0.0347, 0.2385], ["P", "4a", 0.436, 0.4389, 0.8865], ["O", "4a", 0.0175, 0.2696, 0.2386], ["O", "4a", 0.032, 0.4414, 0.8922], ["O", "4a", 0.0788, -0.002, 0.3767], ["O", "4a", 0.1605, 0.3768, 0.4442], ["O", "4a", 0.1805, 0.4017, 0.1828], ["O", "4a", 0.2395, 0.0659, 0.2155], ["O", "4a", 0.3161, 0.4221, 0.7312], ["O", "4a", 0.3691, 0.4759, 1.0071], ["O", "4a", 0.4067, 0.0757, 0.7333], ["O", "4a", 0.4809, 0.0643, 0.1114], ["O", "4a", 0.5145, 0.3436, 0.9457]], "relaxed_in": "r²SCAN+rVV10", "starting_structure": "a measured one from the Crystallography Open Database"}, "values": {"r²SCAN_gap_without_the_coupling_eV": 5.79, "r²SCAN_gap_with_the_coupling_eV": 5.79, "valence_top_at": "zone-boundary point k = (0, 1, 0)", "conduction_bottom_at": "Γ", "valence_spin_splitting_meV": 0, "valence_spin_splitting_coefficient_α_eV_Å": "under 0.05", "conduction_spin_splitting_meV": 0, "conduction_spin_splitting_coefficient_α_eV_Å": "under 0.05"}, "ground_state": {"method": "r²SCAN+rVV10", "program": "dft", "energy_above_hull_meV_per_atom": 28, "magnetic_order": "none"}, "notes_on_the_results": {"notes": ["Without the coupling, neither edge is a threefold level that lies clear of the other bands, so no split-off energy is given.", "Spins at the valence edge: the band's two branches lie within 1 meV of each other. Near the zone-boundary point k = (0, 1, 0) they have no splitting that is linear in k, or one with a coefficient under 0.05 eV Å.", "Spins at the conduction edge: the band's two branches lie within 1 meV of each other. Near Γ they have no splitting that is linear in k, or one with a coefficient under 0.05 eV Å."]}, "run_times": {"this_property": ["r²SCAN single point, 2 runs (62 atoms): 15 s (3×3×3 k-mesh) and 23 s (80 k-points) on 16 vCPUs (AMD EPYC).", "r²SCAN single point with band energies, 2 runs (62 atoms, 3×3×3 k-mesh): 24 s (bands at 20 k-points) and 47 s (bands at 58 k-points) on 16 vCPUs (AMD EPYC).", "r²SCAN+SOC single point with band energies (62 atoms, 3×3×3 k-mesh, with a search for the band edges over many further k-points): 2.4 min on 16 vCPUs (AMD EPYC).", "Together these used 67 vCPU-minutes."]}}